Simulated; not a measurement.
{"material": "amorphous SiO₂/largely crystalline HfO₂ with an oxide layer of Ge", "family": "dipole layers between amorphous silica and largely crystalline hafnia", "design": {"dopant": "Ge", "codopant": null, "share": 50}, "added_cations_1e14_per_cm2": {"Ge": 7.26}, "method": "Learned potentials made this structure. NEP89 quenched the two films, and PET-MAD relaxed them, and then, with every mass set to 25 u, melted the middle of the stack at 5000 K, held it at 3200 K for 4.5 ps, cooled it to 1400 K in 9 ps and then to 100 K, and relaxed it. r²SCAN at 500 eV (PAW, Γ point, dipole correction) then relaxed it for up to 12 steps, towards 0.12 eV/Å. Atoms tagged 0 stayed where the potentials put them, and those tagged 2 moved as one body. The undoped stacks' and crystalline oxides' values were calculated beforehand in the DFT code, with the same PAW files. A threshold shift is the vacuum step of a blank, which is the same stack with a layer of HfO₂, less this stack's.", "check_against_measurements": "This method missed its check: for six elements, differences between mean shifts were 0.32 V off, where 0.25 was allowed and predicting no change gives 0.44. That supports a large change's direction, and not its size. The other quantities are unchecked. No measured shift was compared for Ge.", "limits": "There is no silicon channel, gate metal or fixed charge, and the layer was put at the interface by hand. The potentials have no explicit long-range electrostatics. PET-MAD's energies favour large dipoles more than r²SCAN's do, so it probably exaggerates differences between layers. The slab's free faces can set its gap. The melt's height is fixed by an assumed volume for each oxide, which the added thickness mostly repeats.", "note": "This is one small glass. Its step scatters from glass to glass by 0.6 to 1.2 V, depending on the layer, so only the mean of many is a prediction. A state's shares are as the DFT code divides it among the atoms, and another division would give other shares.", "zero_of_the_shifts": "The blank only adds HfO₂ to HfO₂, which should shift nothing, yet its vacuum step lies 0.26 ± 0.05 V from that of the stack with no layer, for an unknown cause. So the zero of these shifts is unsure by about that much, and those from the blank were mostly more negative than the measured ones.", "threshold_shift_of_all_cells_V": {"mean": 0.011, "standard_error": 0.078, "cells": 122, "mean_from_the_stack_with_no_layer": 0.277}, "r2SCAN": {"vacuum_step_hafnia_less_silica_eV": -2.212, "slab_gap_eV": 3.877, "highest_filled_state_shares": {"Si": 0.0, "O": 0.94, "Hf": 0.04, "Ge": 0.01}, "lowest_empty_state_shares": {"Si": 0.0, "O": 0.48, "Hf": 0.36, "Ge": 0.16}, "threshold_shift_V": 0.36, "largest_force_left_eV_per_angstrom": 0.073, "dopants": {"Ge": {"effective_coordination_number": 4.15, "oxygen_bond_angstrom": 1.768, "share_of_its_oxygens_on_Si": 0.29, "share_of_its_oxygens_on_Hf": 0.61}}, "Si_O_Si_bridges": 42, "oxygens_on_one_Si": 12, "O_O_bonds": 0}, "structure_from_the_learned_potentials": {"cell_angstrom": [10.5, 10.5, 29.0], "elements": "Si Si Si O O O O O Si O O O O O O O O O Si O Si O O O Si O O O O O Si O Si O O Si Si O Si Si Si O O O Si O O O Si O O Si O Si Si O O O O O O O O Si O O O Si Si O Si Si Hf O O Hf Hf O Hf O O O O O O Hf O Hf O Hf Hf O O Hf Hf O O O O Hf O O Hf O O O O Hf Hf Hf O Hf O O O O O Hf O O O O O Hf O Hf Hf O Hf O O O Hf O Hf O O O O O Hf O O O O O O O O O O O O Ge Ge Ge O Ge O Ge O O O Ge O Ge O Ge", "tags": "101000110010010110110100101010110101100011110110011011010001100101011000122122212221121222221212122211121121112211112121112121221111222221211121111111111111111111111111", "positions_angstrom": [[5.206, 9.418, 10.508], [5.356, 6.507, 5.835], [5.513, 1.602, 9.182], [4.18, 5.397, 5.674], [1.628, 4.806, 5.603], [1.114, 8.47, 7.769], [4.828, 2.356, 10.454], [5.851, 1.892, 12.918], [8.049, 5.33, 6.047], [6.78, 2.412, 8.5], [10.016, 2.974, 16.166], [6.089, 2.103, 5.983], [2.906, 4.525, 7.898], [5.254, 4.23, 12.235], [0.042, 10.028, 5.97], [10.489, 3.9, 11.687], [5.498, 6.712, 12.237], [6.75, 5.894, 5.242], [2.895, 5.603, 9.152], [5.795, 9.333, 11.966], [1.043, 8.726, 6.177], [5.58, 8.071, 9.684], [2.514, 9.02, 5.618], [9.442, 9.755, 8.303], [0.804, 1.739, 9.416], [4.476, 9.098, 7.521], [3.584, 9.446, 10.504], [7.927, 3.803, 6.555], [10.264, 1.49, 10.672], [8.487, 1.21, 6.752], [0.35, 4.499, 10.212], [2.114, 0.901, 9.82], [0.017, 8.71, 8.927], [0.442, 6.708, 13.167], [3.513, 2.834, 5.961], [9.868, 2.414, 11.96], [9.594, 1.954, 14.933], [0.571, 7.324, 5.517], [4.574, 1.642, 6.334], [4.758, 7.742, 8.355], [4.784, 2.717, 12.038], [10.342, 1.953, 13.469], [5.93, 0.154, 9.75], [3.322, 2.515, 12.728], [0.358, 5.767, 5.956], [1.056, 3.311, 9.386], [0.863, 9.158, 10.237], [5.62, 6.753, 7.418], [9.351, 6.058, 8.481], [1.483, 5.66, 10.007], [9.372, 4.914, 9.624], [4.083, 9.208, 5.94], [4.047, 5.383, 10.286], [9.588, 6.823, 14.092], [9.804, 0.37, 7.174], [9.621, 7.427, 9.279], [4.896, 7.964, 5.216], [0.142, 5.61, 7.576], [4.504, 1.344, 7.939], [8.246, 2.31, 12.008], [3.044, 5.585, 12.716], [0.369, 1.413, 7.879], [4.37, 0.25, 5.517], [4.429, 5.557, 11.856], [9.456, 5.36, 5.22], [9.49, 8.377, 14.6], [3.315, 7.041, 8.522], [2.114, 10.076, 10.768], [7.403, 1.704, 13.254], [8.207, 6.273, 7.367], [3.06, 4.377, 6.275], [7.349, 2.369, 6.964], [2.537, 7.636, 17.133], [9.883, 5.196, 23.728], [6.386, 8.003, 23.783], [6.291, 2.442, 18.293], [1.136, 9.154, 23.352], [9.885, 10.446, 23.729], [8.133, 3.904, 23.357], [1.918, 8.795, 18.663], [1.135, 7.684, 21.962], [1.133, 5.16, 21.77], [2.883, 5.196, 23.723], [2.059, 6.36, 15.464], [4.602, 1.155, 18.315], [2.885, 1.32, 22.253], [9.767, 8.928, 19.798], [8.136, 9.153, 23.356], [6.381, 2.754, 23.784], [6.384, 1.317, 22.259], [1.134, 3.904, 23.352], [8.132, 2.433, 21.97], [2.737, 3.721, 20.001], [2.885, 6.57, 22.254], [8.05, 5.278, 19.669], [4.643, 10.41, 21.771], [2.953, 0.812, 20.105], [2.885, 8.006, 23.779], [4.64, 5.16, 21.772], [4.635, 3.904, 23.354], [1.308, 3.777, 17.866], [9.73, 5.816, 15.36], [1.034, 10.181, 19.655], [8.135, 7.683, 21.968], [6.327, 0.815, 20.104], [8.377, 6.605, 18.232], [8.134, 5.157, 21.773], [0.751, 4.834, 16.081], [5.144, 4.815, 16.389], [2.701, 10.076, 14.136], [4.637, 7.684, 21.965], [9.882, 1.318, 22.256], [2.889, 6.349, 20.201], [10.039, 6.316, 20.131], [5.923, 5.638, 14.835], [4.68, 8.851, 19.481], [8.134, 10.408, 21.774], [2.875, 2.442, 18.547], [6.384, 5.194, 23.731], [9.55, 3.888, 19.215], [4.62, 10.408, 14.318], [3.229, 5.853, 17.848], [1.133, 10.409, 21.77], [9.973, 2.321, 18.164], [9.888, 8.006, 23.78], [8.148, 10.292, 19.544], [4.638, 9.154, 23.354], [1.132, 2.433, 21.962], [1.338, 5.228, 19.528], [6.319, 6.349, 20.235], [6.625, 3.571, 16.766], [1.426, 3.977, 14.479], [6.386, 6.568, 22.257], [4.635, 2.435, 21.964], [9.884, 6.569, 22.255], [6.385, 10.444, 23.732], [2.886, 10.447, 23.722], [1.191, 1.195, 18.263], [2.882, 2.756, 23.778], [3.015, 8.153, 13.639], [4.591, 5.316, 19.552], [1.537, 9.145, 15.716], [9.885, 2.756, 23.781], [9.8, 0.518, 15.667], [4.36, 8.375, 16.879], [8.117, 1.376, 18.175], [3.891, 3.593, 15.493], [8.243, 6.479, 13.244], [6.591, 3.841, 19.632], [7.521, 0.116, 13.566], [7.05, 9.072, 18.397], [8.05, 2.349, 14.604], [6.44, 8.251, 14.486], [5.604, 8.113, 18.099], [9.81, 7.529, 18.564], [10.278, 9.348, 15.795], [1.951, 10.381, 12.338], [4.65, 0.051, 19.811], [9.852, 1.022, 20.021], [6.033, 9.695, 13.631], [4.509, 3.687, 18.195], [9.793, 8.96, 17.414], [0.685, 6.505, 17.873], [2.762, 2.849, 14.382], [5.672, 6.321, 17.914], [2.122, 6.701, 13.686], [2.255, 1.341, 15.067], [6.546, 6.721, 13.651]]}, "structure_after_r2SCAN": {"cell_angstrom": [10.5, 10.5, 29.0], "elements": "Si Si Si O O O O O Si O O O O O O O O O Si O Si O O O Si O O O O O Si O Si O O Si Si O Si Si Si O O O Si O O O Si O O Si O Si Si O O O O O O O O Si O O O Si Si O Si Si Hf O O Hf Hf O Hf O O O O O O Hf O Hf O Hf Hf O O Hf Hf O O O O Hf O O Hf O O O O Hf Hf Hf O Hf O O O O O Hf O O O O O Hf O Hf Hf O Hf O O O Hf O Hf O O O O O Hf O O O O O O O O O O O O Ge Ge Ge O Ge O Ge O O O Ge O Ge O Ge", "tags": "101000110010010110110100101010110101100011110110011011010001100101011000122122212221121222221212122211121121112211112121112121221111222221211121111111111111111111111111", "positions_angstrom": [[5.198, 9.403, 10.472], [5.356, 6.507, 5.835], [5.532, 1.575, 9.156], [4.18, 5.397, 5.674], [1.628, 4.806, 5.603], [1.114, 8.47, 7.769], [4.817, 2.331, 10.394], [5.862, 1.778, 12.831], [8.049, 5.33, 6.047], [6.78, 2.412, 8.5], [9.974, 2.918, 16.016], [6.089, 2.103, 5.983], [2.906, 4.525, 7.898], [5.36, 4.151, 12.161], [0.042, 10.028, 5.97], [10.505, 3.874, 11.669], [5.623, 6.64, 12.098], [6.75, 5.894, 5.242], [2.914, 5.594, 9.138], [5.655, 9.29, 11.971], [1.043, 8.726, 6.177], [5.602, 8.058, 9.67], [2.514, 9.02, 5.618], [9.442, 9.755, 8.303], [0.832, 1.744, 9.392], [4.476, 9.098, 7.521], [3.58, 9.425, 10.4], [7.927, 3.803, 6.555], [10.282, 1.462, 10.624], [8.487, 1.21, 6.752], [0.369, 4.503, 10.203], [2.142, 0.918, 9.808], [0.017, 8.71, 8.927], [0.593, 6.633, 12.89], [3.513, 2.834, 5.961], [9.878, 2.388, 11.89], [9.58, 1.851, 14.82], [0.571, 7.324, 5.517], [4.574, 1.642, 6.334], [4.758, 7.742, 8.355], [4.828, 2.658, 11.967], [10.348, 1.874, 13.384], [5.964, 0.141, 9.756], [3.36, 2.469, 12.633], [0.358, 5.767, 5.956], [1.065, 3.317, 9.37], [0.864, 9.177, 10.235], [5.62, 6.753, 7.418], [9.351, 6.058, 8.481], [1.521, 5.65, 10.021], [9.389, 4.917, 9.629], [4.083, 9.208, 5.94], [4.109, 5.326, 10.217], [9.721, 6.814, 13.766], [9.804, 0.37, 7.174], [9.631, 7.423, 9.284], [4.896, 7.964, 5.216], [0.142, 5.61, 7.576], [4.504, 1.344, 7.939], [8.254, 2.291, 11.919], [3.205, 5.498, 12.68], [0.369, 1.413, 7.879], [4.37, 0.25, 5.517], [4.55, 5.481, 11.763], [9.456, 5.36, 5.22], [9.678, 8.389, 14.222], [3.315, 7.041, 8.522], [2.139, 10.076, 10.73], [7.422, 1.595, 13.117], [8.207, 6.273, 7.367], [3.06, 4.377, 6.275], [7.349, 2.369, 6.964], [2.583, 7.49, 16.926], [9.912, 4.973, 23.493], [6.415, 7.78, 23.548], [6.378, 2.222, 18.017], [1.165, 8.931, 23.117], [9.914, 10.223, 23.494], [8.163, 3.68, 23.122], [1.913, 8.612, 18.448], [1.164, 7.461, 21.727], [1.162, 4.936, 21.535], [2.912, 4.973, 23.488], [2.05, 6.289, 15.274], [4.646, 0.968, 18.053], [2.914, 1.097, 22.018], [9.791, 8.763, 19.487], [8.166, 8.93, 23.122], [6.411, 2.53, 23.549], [6.413, 1.094, 22.024], [1.163, 3.681, 23.117], [8.161, 2.209, 21.735], [2.778, 3.53, 19.722], [2.914, 6.347, 22.019], [8.115, 5.054, 19.448], [4.672, 10.186, 21.536], [3.004, 0.619, 19.865], [2.915, 7.783, 23.544], [4.669, 4.937, 21.537], [4.664, 3.68, 23.119], [1.412, 3.614, 17.563], [9.773, 5.82, 15.052], [1.08, 10.017, 19.431], [8.164, 7.46, 21.733], [6.353, 0.602, 19.865], [8.43, 6.337, 17.96], [8.163, 4.934, 21.538], [0.701, 4.768, 15.868], [5.387, 4.687, 16.153], [2.845, 10.019, 14.09], [4.666, 7.461, 21.73], [9.911, 1.094, 22.021], [2.858, 6.156, 19.988], [10.054, 6.17, 19.904], [6.23, 5.494, 14.631], [4.737, 8.662, 19.216], [8.163, 10.184, 21.539], [2.955, 2.304, 18.231], [6.413, 4.971, 23.496], [9.831, 3.741, 19.089], [4.771, 10.308, 14.405], [3.261, 5.74, 17.663], [1.162, 10.186, 21.535], [10.06, 2.156, 17.967], [9.917, 7.782, 23.545], [8.185, 10.114, 19.305], [4.667, 8.931, 23.119], [1.161, 2.21, 21.728], [1.299, 4.982, 19.286], [6.363, 6.061, 19.987], [6.786, 3.396, 16.547], [1.484, 3.871, 14.362], [6.415, 6.344, 22.022], [4.664, 2.211, 21.729], [9.913, 6.346, 22.02], [6.414, 10.221, 23.498], [2.915, 10.223, 23.487], [1.25, 1.04, 18.054], [2.912, 2.533, 23.543], [3.128, 8.106, 13.533], [4.535, 5.203, 19.285], [1.611, 9.096, 15.572], [9.914, 2.532, 23.546], [9.863, 0.441, 15.587], [4.387, 8.249, 16.61], [8.209, 1.186, 17.947], [4.035, 3.559, 15.3], [8.385, 6.494, 12.901], [6.924, 3.468, 19.38], [7.598, 0.002, 13.364], [7.104, 8.915, 18.118], [8.03, 2.194, 14.503], [6.598, 8.126, 14.366], [5.653, 7.984, 17.798], [9.82, 7.335, 18.288], [10.349, 9.255, 15.553], [2.055, 10.368, 12.317], [4.678, -0.135, 19.556], [9.896, 0.832, 19.803], [6.114, 9.597, 13.589], [4.653, 3.556, 18.009], [9.782, 8.679, 17.073], [0.706, 6.297, 17.642], [2.846, 2.791, 14.286], [5.71, 6.198, 17.653], [2.23, 6.657, 13.518], [2.409, 1.293, 15.045], [6.728, 6.641, 13.452]]}, "run_times": ["melt and quench of 2 cells with the learned potential PET-MAD, 64 runs (168 atoms): 2,081 to 5,471 s each on 4 vCPUs (AMD EPYC, Intel Xeon).", "r²SCAN relaxation, 127 runs (168 atoms): 105 to 749 s each on 16 vCPUs (AMD EPYC, Intel Xeon).", "HSE06 single point, 4 runs (168 atoms): 431 to 1,491 s each on 16 vCPUs (AMD EPYC, Intel Xeon)."]}